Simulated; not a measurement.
{"formula": "BaFe2F7", "space_group": "P2_1/c", "property": "Bader charges", "method": {"name": "r²SCAN+U (U = 2.5 eV on Fe), with Bader's analysis of the density", "program": "our DFT code", "known_error": "In our tests on over 100 crystals, our DFT code's and VASP's mean charges of an element differed by 0.01 e in the median, and by about 0.3 e at most, in perchlorates, where our DFT code's match a calculation with all the electrons."}, "notes": ["Sites are numbered by element in the order of the structure's list, and are given only where an element's atoms differ by 0.05 e or more.", "A Bader charge is not an oxidation state: in a salt it's usually smaller, and in an alloy it also counts how the atoms share the space.", "Our own script averages the atoms' charges, and gives any maximum of the density on a bond between two like atoms of a non-metal or metalloid to those atoms.", "The remaining notes are on the crystal's structure and ground state.", "In our tests on five chlorides and bromides, the gap in r²SCAN with a U was up to 1.5 eV too narrow. We have tested no fluoride, whose gap may be several eV too narrow.", "r²SCAN+U can choose the wrong magnetic order, or give one to a crystal that really has none."], "structure": {"cell": {"a": 5.46, "b": 10.993, "c": 9.118, "beta": 95.1}, "sites": [["Ba", "4e", 0.2235, 0.1675, 0.0403], ["Fe", "4e", 0.1814, 0.5655, 0.119], ["Fe", "4e", 0.3111, 0.6205, 0.7383], ["F", "4e", 0.0179, 0.5167, 0.719], ["F", "4e", 0.1027, 0.7368, 0.2119], ["F", "4e", 0.1374, 0.0985, 0.5025], ["F", "4e", 0.2934, 0.5926, 0.5262], ["F", "4e", 0.3458, 0.6496, 0.9459], ["F", "4e", 0.3971, 0.2125, 0.7811], ["F", "4e", 0.4959, 0.5311, 0.2393]], "relaxed_in": "r²SCAN+U (U = 2.5 eV on Fe)", "starting_structure": "a calculated one from the Materials Project"}, "values": {"mean_charges_e": {"Ba": 1.77, "Fe": 1.87, "F": -0.79}, "charges_of_unlike_sites_e": {"Fe1": 1.62, "Fe2": 2.12}, "mean_basin_volumes_Å3": {"Ba": 23.5, "Fe": 8.4, "F": 13.7}}, "ground_state": {"method": "r²SCAN+U", "program": "our DFT code", "energy_above_hull_meV_per_atom": 0, "magnetic_order": "ferrimagnetic"}, "run_times": {"this_property": ["Our DFT code, r²SCAN+U single point with Bader charges (40 atoms, 72 k-points, spin-polarised): 4.3 min on 16 vCPUs (Intel Xeon)."]}}